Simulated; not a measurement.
{"formula": "LuFeO3", "space_group": "Pnma", "property": "the gap in a hybrid made for molecules, with unscreened exchange at long range", "method": {"name": "a long-range corrected hybrid, starting from the crystal as relaxed in r²SCAN+U (U = 2.5 eV on Fe)", "program": "dft", "settings": {"hybrid": "CAM-B3LYP"}, "run_in": "CAM-B3LYP", "as_run": ["The DFT code calculated the crystal as relaxed in r²SCAN+U, with no atom moved and in its magnetic order, in CAM-B3LYP, which has 19% exact exchange at short range and 65% at long range, with parameters fitted to molecules."], "in_general": "CAM-B3LYP (Yanai et al., 2004) and LC-ωPBE (Vydrov and Scuseria, 2006) lack a crystal's screening. Spin–orbit coupling and zero-point motion are left out. Allowing for those, in our tests CAM-B3LYP's gaps were 1 to 3 eV too wide in semiconductors and main-group oxides, and LC-ωPBE's 4 to 5, reaching 5 and 7 with partly filled d shells. CAM-B3LYP was within about 1 eV in alkali halides and alkaline-earth fluorides. The DFT code gives the levels and the moments. Our own scripts find the band edges, taking levels between the k-mesh's points from a like hybrid of shorter range."}, "notes": ["The DFT code calculated the crystal as relaxed in r²SCAN+U, with no atom moved and in its magnetic order, in CAM-B3LYP, which has 19% exact exchange at short range and 65% at long range, with parameters fitted to molecules."], "values": {"band_gap_by_CAM-B3LYP_in_eV": 6.78}, "structure": {"cell": {"a": 5.553, "b": 7.588, "c": 5.204}, "sites": [["Lu", "4c", 0.0717, 0.25, 0.478], ["Fe", "4a", 0, 0, 0], ["O", "4c", 0.4519, 0.25, 0.6244], ["O", "8d", 0.1933, 0.5633, 0.6896]], "relaxed_in": "r²SCAN+U (U = 2.5 eV on Fe)", "starting_structure": "a measured one from the Crystallography Open Database"}, "notes_on_the_results": {"notes": ["Band gap (CAM-B3LYP): 6.78 eV, direct, at the zone-boundary point k = (0, 0.5, 0.5). r²SCAN+U's own gap is 2.74 eV, and direct. Here k is in the reciprocal axes of the conventional cell.", "Moments in CAM-B3LYP: Fe 4.00 (3.93 before) μB, with a net moment of 0.00 μB per formula unit."]}, "run_times": {"this_calculation": ["CAM-B3LYP single point (20 atoms, 32 k-points, spin-polarised): 3.8 min on 16 vCPUs (AMD EPYC).", "The DFT code, double-range-separated hybrid single point with band energies (20 atoms, 32 k-points, bands at 2 k-points, spin-polarised): 2.5 min on 16 vCPUs (AMD EPYC).", "Together these used 99 vCPU-minutes."]}}